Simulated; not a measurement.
{"formula": "AgAu2O4", "space_group": "I4_1/a", "property": "band gap and magnetic moments under pressure", "method": {"name": "r²SCAN, from cells of slightly less and more volume with the shape and atoms relaxed, at 0 K", "program": "dft", "known_error": "In our tests of r²SCAN on nine mostly stiff crystals without moments, the gap's dE/d ln V was on average 1.0 eV from the measured one and its dE/dP 7 meV per GPa, though a soft crystal's error per GPa can be many times that, and those tests say nothing of a magnet's slopes."}, "notes": ["The slopes leave out spin–orbit coupling, which can change them.", "The remaining notes are on the crystal's structure and ground state.", "r²SCAN can choose the wrong magnetic order, or give one to a crystal that really has none."], "caution": "Some of these results are doubtful; see the notes after them.", "values": {"gap_slope_with_pressure_meV_per_GPa": 14.2, "gap_slope_with_log_volume_eV": -1.56, "least_direct_gap_slope_with_log_volume_eV": null, "log_moment_slope_with_log_volume": 0.09, "hydrostatic_bulk_modulus_GPa": 110}, "structure": {"origin_choice": 2, "cell": {"a": 5.854, "c": 10.6}, "sites": [["Ag", "4a", 0, 0.25, 0.125], ["Au", "8d", 0, 0, 0.5], ["O", "16f", 0.1891, 0.0405, 0.344]], "relaxed_in": "r²SCAN", "starting_structure": "a calculated one from the Open Quantum Materials Database"}, "ground_state": {"method": "r²SCAN", "program": "dft", "energy_above_hull_meV_per_atom": 0, "band_gap_eV": 0.32, "band_gap_with_spin_orbit_eV": 0.3, "magnetic_order": "ferromagnetic"}, "notes_on_the_results": {"notes": ["With 1% less and more volume (steps of 0.01 in ln V), and the shape and atoms relaxed, in the same magnetic order, the pressure changes by +1.11 and −1.08 GPa, which is a bulk modulus of 110 GPa. Each 1% of volume changes a by 0.33% and c by 0.35%.", "The r²SCAN gap changes by +16 meV when squeezed and by −15 meV when stretched, so dE/d ln V is −1.56 eV and dE/dP is 14.2 meV per GPa.", "The least direct gap changes by −15 meV when squeezed and by −15 meV when stretched. Those make no single slope. The squeezed side alone gives a dE/d ln V of 1.49 eV and the stretched side −1.53, and neither counts as a result.", "The integral of the spin density's size, which is 0.16 μB per atom, changes by −0.09% when squeezed and by +0.09% when stretched, so d ln m/d ln V is 0.09. The net moment doesn't change.", "The remaining notes are on the crystal's structure and ground state.", "Without a U, the gap in r²SCAN of a compound with moments on an open d shell can be several times too narrow."]}, "run_times": {"this_property": ["r²SCAN relaxation in a fixed cell, 5 runs (14 atoms, 200 k-points, spin-polarised): from 13 s (1 step) to 21 s (4 steps) on 16 vCPUs (AMD EPYC), summing to 83 s.", "r²SCAN single point with band energies, 3 runs (14 atoms, 200 k-points, spin-polarised): from 14 s (bands at 46 k-points) to 17 s (bands at 47 k-points) on 16 vCPUs (AMD EPYC), summing to 45 s.", "Together these used 34 vCPU-minutes."]}}